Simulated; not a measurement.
{"formula": "Sb4S5Cl2", "space_group": "Pnma", "property": "effective masses", "method": {"name": "r²SCAN+rVV10 without spin–orbit coupling or phonons, as the bare bands' conductivity masses, averaged over each edge's carriers at 300 K", "program": "The DFT code and BoltzTraP2 26.3.1", "known_error": "In our tests against HSE06 with spin–orbit coupling, r²SCAN's mean masses were 8% off for the electrons of 12 semiconductors and 13% off for the holes of nine, which were mostly too light."}, "notes": ["A carrier's mass is the harmonic mean over directions.", "The distance to the next band is the least at one k-point, among the states within 0.1 eV of the edge.", "Spin–orbit coupling on its heavy atoms can change the masses markedly.", "Coordinates of k are in the reciprocal axes of the conventional cell.", "The remaining notes are on the crystal's structure and ground state.", "The gap in r²SCAN+rVV10 is typically 20 to 30% too narrow, by our tests."], "structure": {"cell": {"a": 10.712, "b": 9.508, "c": 11.179}, "sites": [["Sb", "4c", 0.0479, 0.25, 0.0559], ["Sb", "4c", 0.4513, 0.25, 0.0081], ["Sb", "8d", 0.2244, 0.0367, 0.6744], ["S", "4c", 0.1809, 0.25, 0.5365], ["S", "8d", 0.0111, 0.5559, 0.6537], ["S", "8d", 0.1788, 0.0504, 0.9889], ["Cl", "4c", 0.222, 0.25, 0.24], ["Cl", "4c", 0.4831, 0.25, 0.6652]], "relaxed_in": "r²SCAN+rVV10", "starting_structure": "a measured one from the Crystallography Open Database"}, "values": {"electron_mass_mₑ": 0.63, "electron_masses_by_direction_mₑ": {"along b": 0.44, "along c": 0.62, "along a": 1.1}, "electron_density_of_states_mass_mₑ": 0.61, "effective_density_of_conduction_states_at_300_K_per_cm3": 1.2e+19, "conduction_bottom_at": "Γ", "distance_to_the_next_conduction_band_eV": 0.04, "hole_mass_mₑ": 1.2, "hole_masses_by_direction_mₑ": {"along c": 0.77, "along a": 1.3, "along b": 2.7}, "hole_density_of_states_mass_mₑ": 2.0, "effective_density_of_valence_states_at_300_K_per_cm3": 7.2e+19, "valence_top_at": "near k = (0, 0.22, 0)", "distance_to_the_next_valence_band_eV": 0.0}, "ground_state": {"method": "r²SCAN+rVV10", "program": "dft", "energy_above_hull_meV_per_atom": 0, "magnetic_order": "none"}, "run_times": {"this_property": ["r²SCAN+rVV10 single point with band energies, 7 runs (44 atoms, 8 k-points): from 10 s (bands at 1 k-point) to 4.0 min (bands at 320 k-points) on 16 vCPUs (AMD EPYC), summing to 11 min.", "BoltzTraP2, band interpolation and Boltzmann transport (44 atoms, 10 bands, 449 irreducible k-points): 4 s on 4 vCPUs (AMD EPYC).", "Together these used 3.1 vCPU-hours."]}}